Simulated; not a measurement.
{"formula": "GaN", "space_group": "P6_3mc", "property": "self-trapping of a carrier as a small polaron", "of": {"carrier": "hole"}, "method": {"name": "r²SCAN supercell at one k-point, searched from several distortions in PBEsol, with the carrier's self-interaction avoided by taking its energy from an orbital of the distorted, neutral cell and its forces from a run with a twentieth of it", "program": "VASP 6.6.1, with our DFT code for the permittivities", "known_error": "In 34 cases in oxides and halides, of which only three were free holes, it agreed with measurement on whether a carrier traps itself."}, "notes": ["A starting distortion around a single atom was calculated for N and Ga.", "The remaining notes are on the crystal's structure and ground state.", "The gap in r²SCAN is typically 20 to 30% too narrow, by our tests."], "values": {"trapping_energy_eV": 0.0}, "structure": {"cell": {"a": 3.183, "c": 5.183}, "sites": [["Ga", "2b", "1/3", "2/3", 0], ["N", "2b", "1/3", "2/3", 0.3768]], "relaxed_in": "r²SCAN", "starting_structure": "a calculated one from the Materials Project"}, "ground_state": {"method": "r²SCAN", "program": "our DFT code", "energy_above_hull_meV_per_atom": 0, "magnetic_order": "none"}, "notes_on_the_results": {"notes": ["The supercell has 72 atoms, and its images lie 9.5 Å apart. In that cell, at one mean-value k-point, away from Γ, VASP relaxed two starting distortions with PBEsol, in which none bound the hole, and then the likeliest of them with r²SCAN. In r²SCAN, at that k-point, the undistorted cell's highest filled orbital is 78% on N and 22% on Ga, counting only what lies within spheres about the atoms.", "No self-trapped hole was found. From the likeliest starting structure it spread too far to count as localised in both functionals, even when the forces that it exerts on the atoms were artificially increased. So the trapping energy is given as 0. A large polaron, wider than the cell, isn't ruled out."]}, "run_times": {"this_property": ["Our DFT code, r²SCAN single point (4 atoms, 245 k-points): 5 s on 4 vCPUs (AMD EPYC).", "Our DFT code, r²SCAN DFPT Γ-point phonons, permittivity and Born charges with their ground state (4 atoms, 486 k-points, 486-point k-mesh for the density and further k-points of its own for the field's response): 17 s on 4 vCPUs (AMD EPYC).", "pydefect, finite-size charge corrections: 2 s on 4 vCPUs (AMD EPYC)."]}}